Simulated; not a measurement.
{"formula": "K6TcP4", "space_group": "P6_3mc", "property": "Bader charges", "method": {"name": "r²SCAN+rVV10, with Bader's analysis of the density", "program": "our DFT code", "known_error": "In our tests on over 100 crystals, our DFT code's and VASP's mean charges of an element differed by 0.01 e in the median, and by about 0.3 e at most, in perchlorates, where our DFT code's match a calculation with all the electrons."}, "notes": ["A Bader charge is not an oxidation state: in a salt it's usually smaller, and in an alloy it also counts how the atoms share the space.", "Our own script averages the atoms' charges, and gives any maximum of the density on a bond between two like atoms of a non-metal or metalloid to those atoms.", "Electrons between the atoms, as in an electride, count as an atom's unless the density has a maximum there.", "The remaining notes are on the crystal's structure and ground state.", "r²SCAN+rVV10 can give a metal moments that are too large, or that the real one lacks, and can choose the wrong order."], "values": {"mean_charges_e": {"K": 0.74, "Tc": 0.5, "P": -1.24}, "mean_basin_volumes_Å3": {"K": 24.4, "Tc": 18.2, "P": 43.2}}, "structure": {"cell": {"a": 9.973, "c": 7.84}, "sites": [["K", "6c", 0.1442, 0.8558, 0], ["K", "6c", 0.4685, 0.5315, 0.315], ["Tc", "2b", "1/3", "2/3", 0.7064], ["P", "2b", "1/3", "2/3", 0.9959], ["P", "6c", 0.2084, 0.7916, 0.614]], "relaxed_in": "r²SCAN+rVV10", "starting_structure": "a calculated one from the Alexandria database"}, "ground_state": {"method": "r²SCAN+rVV10", "program": "our DFT code", "energy_above_hull_meV_per_atom": 0, "magnetic_order": "ferromagnetic"}, "notes_on_the_results": {"notes": ["The remaining notes are on the crystal's structure and ground state.", "The ground state's Fermi level lies about 0.3 eV above a gap of about 0.5 eV, with 2 electrons between them for every 22 atoms."]}, "run_times": {"this_property": ["Our DFT code, r²SCAN+rVV10 single point with Bader charges (22 atoms, 175 k-points, spin-polarised): 2.7 min on 16 vCPUs (Intel Xeon)."]}}